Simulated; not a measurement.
{"formula": "Sr8Mg3FeMo4O24", "space_group": "C2/m", "property": "magnetic ground state among collinear orders", "method": {"name": "r²SCAN+U (U = 2.5 eV on Fe and 2.7 eV on Mo)", "program": "dft", "known_error": "On oxides and halides with a U in our tests, it told rightly whether a magnet has a net moment or is an antiferromagnet in 158 of 184, missed measured ordered moments by 0.3 μB on average, and gave an order to 10 of 11 that really have none. Its competing phases and elements may have used any of our builds. Put on one zero, their energies agreed within 0.13 meV per atom in nine of ten, but about one magnetic run in fifty ended in another state."}, "notes": ["The moments are spins alone, and a site's is that within a sphere whose radius is about 0.4 of its atom's shortest bond.", "A label such as O2 counts that element's sites, in the structure's order.", "The crystal's structure is within 0.1 Å of space group I4/m.", "In our tests on oxides, the gap in r²SCAN with a U missed measured ones by 0.5 eV on average, and was about as often too wide as too narrow.", "With a U, an order of the d orbitals can distort a crystal far more than it really does."], "caution": "Some of these results are doubtful; see the notes after them.", "values": {"magnetic_order": "antiferromagnetic", "kind_of_order_is_decided_in_this_method": true, "net_moment_μB_per_formula_unit": 0.0, "site_moments_μB": {"Fe": [3.53, -3.53], "O2": [0.04, -0.04], "O8": [0.04, -0.04], "O6": [0.04, -0.04]}, "list_of_orders": [{"order": "spins opposed in all of the Fe–Fe pairs at 7.85 Å, all at 7.88 Å and all at 9.73 Å", "energy_meV_per_magnetic_atom": -6.2}, {"order": "the ground state's order (spins opposed in all of the Fe–Fe pairs at 7.85 Å, all at 7.88 Å and none at 9.73 Å)", "energy_meV_per_magnetic_atom": -6.2}, {"order": "spins opposed in all of the Fe–Fe pairs at 7.85 Å, none at 7.88 Å and half at 9.73 Å", "energy_meV_per_magnetic_atom": -3.9}, {"order": "spins opposed in none of the Fe–Fe pairs at 7.85 Å, all at 7.88 Å and half at 9.73 Å", "energy_meV_per_magnetic_atom": -2.4}, {"order": "parallel spins", "energy_meV_per_magnetic_atom": 0}]}, "structure": {"cell": {"a": 11.112, "b": 15.984, "c": 7.847, "beta": 134.85}, "sites": [["Sr", "8j", 0.2486, 0.126, 0.4982], ["Sr", "8j", 0.2488, 0.1258, 0.9978], ["Mg", "2a", 0, 0, 0], ["Mg", "4h", 0, 0.2503, 0.5], ["Fe", "2b", 0, 0.5, 0], ["Mo", "2c", 0, 0, 0.5], ["Mo", "2d", 0, 0.5, 0.5], ["Mo", "4g", 0, 0.2496, 0], ["O", "4g", 0, 0.1291, 0], ["O", "4g", 0, 0.369, 0], ["O", "4h", 0, 0.121, 0.5], ["O", "4h", 0, 0.3803, 0.5], ["O", "4i", 0.0404, 0, 0.7808], ["O", "4i", 0.2387, 0, 0.6967], ["O", "4i", 0.2605, 0, 0.2998], ["O", "4i", 0.46, 0, 0.2182], ["O", "8j", 0.0344, 0.2501, 0.2753], ["O", "8j", 0.2412, 0.2486, 0.2066]], "relaxed_in": "r²SCAN+U (U = 2.5 eV on Fe and 2.7 eV on Mo)", "starting_structure": "a calculated one from the Materials Project"}, "ground_state": {"method": "r²SCAN+U", "program": "dft", "energy_above_hull_meV_per_atom": 3}, "notes_on_the_results": {"notes": ["By their coarse meshes of k-points, the list's energies can be several meV off.", "The crystal's relaxation began in space group I4/m with 40 atoms in the primitive cell, and didn't keep that symmetry.", "Spins are opposed in all of the Fe–Fe pairs at 7.85 Å and in all at 7.88 Å. The spins form alternating (001) layers, 5.6 Å apart. With its spins parallel, the net moment is 4.00 μB per formula unit, which counts the spin outside the spheres too.", "This is the lowest state found from seven collinear starts. The list's distances and energies, per Fe, are from rougher runs with fewer k-points, on the structure relaxed from parallel spins. With the full k-points, and relaxed only where that promised a gain, this state lies 6.1 meV per Fe below parallel spins. Relaxing this order promised next to no gain, so its structure is the one to which the parallel start relaxed. The list leaves out further states, from 0.0 up.", "The electrons with a U may settle in several states, and this is the lowest that a search found in this cell. The orbitals with a U have less symmetry than the starting structure, and the atoms were free to follow. A run that starts from free atoms' orbitals, with high parallel spins, ends instead in a metal. That lies 8 meV per atom above the lowest state that a search of the orbitals finds, with both on a starting guess that a learned potential had relaxed and DFT hadn't."]}}